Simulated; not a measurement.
{"title": "On bare α-Al₂O₃(0001), one Al atom takes 1 acnac", "sort": "removal by an acid", "process": "A model of a step in thermal atomic layer etching. Materials and reagents are varied systematically, so this pair needn't be a known or workable etch.", "surface": "bare α-Al₂O₃(0001). The reacting atom is one of the top Al atoms, chosen for its low coordination. It starts with 3 O as neighbours.", "notation": "Each energy is that of its equation's right side less the left, so it's negative where energy is released. What isn't in square brackets is a gas. acnac is 4-iminopent-2-en-2-olate.", "series": [{"series": "On oxides, a metal atom takes 1 acnac", "what_changes": "the surface", "here": "bare α-Al₂O₃(0001)"}, {"series": "On bare α-Al₂O₃(0001), one Al atom takes 1 of an anionic ligand", "what_changes": "the ligand", "here": "acnac"}, {"series": "On bare α-Al₂O₃(0001), one Al atom takes one acnac after another", "what_changes": "their number", "here": 1}], "method": {"slab": "The slab was cut from the bulk crystal, with 4 Al–O₃–Al layers, of which the lowest is held. Its back is bare and relaxed. For this record DFT relaxed all but the 35 held atoms of the slab's 140 (Al₅₆O₈₄), in a periodic cell of 12.58 by 12.58 Å at 120° (1.37 nm²) that is 27.5 Å high.", "dft": "Plane-wave PAW DFT in our DFT code, with a cutoff of 570 eV (around which the plane waves fade out), the Γ point alone, Gaussian smearing of 0.02 eV and a dipole correction. Each gas is one molecule in a box, at the same cutoff. Structures were converged on r²SCAN+rVV10's own forces, to 0.03 eV/Å unless a doubt says otherwise, by our optimiser, in which a learned potential only chooses the next point. Each energy is then a single point with a search for lower electronic states, magnetic ones included. The values in HSE06-D3(BJ), rev-vdW-DF2, RPBE and ωB97M-V are such single points on r²SCAN+rVV10's structures, and not those methods' own minima or saddles. RPBE has no dispersion term, so can put a state that dispersion binds, as it does a large adsorbed molecule, far too high.", "search": "Each changed surface was searched with the potential PET-MAD-S 1.6, learned from r²SCAN without spin, with D3(BJ) added, in 576 relaxations from random starts, short hot dynamics, ligands placed anew, hops of anions and hops of protons. Only forms in which every ligand is whole and bonded to the reacting atom, and no other metal atom has moved by over 1.6 Å, were counted. Those counts include a deeper search, from new starts and with more moves of anions, for the surface with 1 acnac on its Al atom and 1 H on its O atoms. Molecules' shapes and spins were searched with the learned potential OrbMol-v2. DFT relaxed the lowest one or few of each, and its own lowest is given. A lower form may exist."}, "known_errors": ["This sort missed our check against whether acetylacetone etches oxide powders continuously, a little or not at all, which tests only an order. Over 9 cases, the energy of an atom's whole removal from one flat face in r²SCAN+rVV10 put 7 of 20 like pairs (35%) in the measured order, where the mark was 75% and chance gives 50%. So these energies alone don't tell which oxides an acid etches. No other acid was tested. Split afterwards, 4 of 6 pairs of one valence were right, but only 3 of the other 14. The likely reason is that these energies lack the entropy of the gas that is used up, and so favour a metal that takes more ligands.", "A search with twice the effort and another seed led DFT to a form of one of the changed surfaces over 0.1 eV lower in 11 of 46 repeated cases (by up to 1.33 eV). Those repeats were made without any deeper search. On halides, slabs with 1.5 to 2.1 times the atoms changed 12 cases' energies by 0.076 eV on average (2.1% of their mean size), and by at most 0.22. VASP, on the same structures and where it found the same total moments, changed 26 cases' energies by 0.035 eV on average (1.3% of their mean size), and by at most 0.18. A finer k-mesh changed 24 cases' energies by 0.007 eV on average (0.2% of their mean size), and by at most 0.08.", "With two or more ligands on the atom, one search alone can miss a far lower form. ", "Molecules and crystals passed our check of the changes between like cases, against measured or tabulated enthalpies, which include the vibrations that these energies lack. r²SCAN+rVV10's mean errors, with their shares of the enthalpies' mean size, were 0.17 eV (5%) for 19 sublimations of halides, 0.10 eV (9%) for 13 gaseous dimers and adducts, 0.31 eV (33%) for 9 gas reactions that each exchange two to four F for Cl (half of it from InF₃ alone) and 0.33 eV (35%) for 4 reactions that form gaseous acetylacetonates. In the first two groups its values mostly lie above the enthalpies. On r²SCAN+rVV10's structures the four shares were 4, 8, 50 and 52% in HSE06-D3(BJ); 11, 10, 39 and 46% in rev-vdW-DF2; 43, 42, 41 and 53% in RPBE; 4, 5, 35 and 24% in ωB97M-V.", "Energies are electronic ones, extrapolated to no smearing, with no zero-point, thermal or entropy terms and no spin–orbit coupling. They hold for this slab and coverage, and the slab's size wasn't varied for this case.", "These are differences between minima. No barrier was calculated, nor any decomposition of the ligands, and each gas is the one written molecule, though some would condense or form larger ones."], "values": [{"quantity": "energy to take up the last ligand from its acid", "definition": "[the starting surface] + Hacnac → [the surface with 1 acnac on its Al atom and 1 H on its O atoms]", "eV": {"r²SCAN+rVV10": -3.15, "HSE06-D3(BJ)": -3.21, "rev-vdW-DF2": -2.78, "RPBE": -1.54, "ωB97M-V": -3.14}, "agreement": "The 4 methods with dispersion agree on the sign, and span 0.43 eV, or 14% of r²SCAN+rVV10's value. RPBE, without dispersion, has the same sign as r²SCAN+rVV10."}], "states": {"about": "All of these are r²SCAN+rVV10's, unless a key names another method. An atom's number is its place in the cell, and a bonded neighbour is any atom within about 1.3 times the sum of the covalent radii. A slab's gap and edges are those of the whole thin slab at its k-points, surface states and underside included, so they aren't the material's own. The dipole is the whole cell's, and is positive where its positive end is on top. Numbers differ from state to state. Positions are those of the reacting atom, its ligands and their bonded neighbours, or of the atoms around a vacancy, with the vacuum along +z.", "each": [{"state": "the starting surface", "formula": "Al₅₆O₈₄", "bonded_neighbours_Å": {"Al139": "O130 1.69, O126 1.69, O118 1.69"}, "bonds_that_tie_it_to_the_surface_Å": {"Al139": [1.69, 1.69, 1.69]}, "bader_charges_e": {"Al139": 2.55}, "gap_eV": {"r²SCAN+rVV10": 5.37, "HSE06-D3(BJ)": 6.18}, "band_edges_from_the_vacuum_eV": {"r²SCAN+rVV10": {"highest_filled": -6.65, "lowest_empty": -1.28}, "HSE06-D3(BJ)": {"highest_filled": -7.37, "lowest_empty": -1.19}}, "dipole_e_Å": 0.01, "positions_Å": "O118 10.56 3.56 12.62; O126 8.71 5.81 12.62; O130 7.69 3.08 12.62; Al139 8.98 4.15 12.76"}, {"state": "the surface with 1 acnac on its Al atom and 1 H on its O atoms", "formula": "Al₅₆C₅H₉NO₈₅", "other_starts_relaxed_by_dft_lie_higher_by_eV": [0.02, 0.09, 0.43, 0.51], "bonded_neighbours_Å": {"Al139": "O126 1.73, O130 1.74, O118 1.74, N147 1.92", "H156": "O125 0.97"}, "bonds_that_tie_it_to_the_surface_Å": {"Al139": [1.73, 1.74, 1.74]}, "ligands'_bonds_to_metal_atoms_Å": ["acnac: O141–Al134 1.80, N147–Al139 1.92"], "rise_from_its_starting_place_Å": 0.41, "bader_charges_e": {"Al139": 2.57, "O141": -1.39, "N147": -1.44, "sum over the ligands": -0.85}, "gap_eV": {"r²SCAN+rVV10": 3.56, "HSE06-D3(BJ)": 4.41}, "band_edges_from_the_vacuum_eV": {"r²SCAN+rVV10": {"highest_filled": -5.95, "lowest_empty": -2.39}, "HSE06-D3(BJ)": {"highest_filled": -6.43, "lowest_empty": -2.03}}, "dipole_e_Å": 0.02, "positions_Å": "O118 10.48 3.52 12.52; O125 9.62 1.07 12.64; O126 8.71 5.77 12.59; O130 7.73 3.11 12.65; Al134 13.43 2.57 13.20; Al139 9.00 4.17 13.17; O141 13.12 2.41 14.97; C142 12.00 1.87 15.38; C143 12.05 0.41 15.66; C144 10.82 2.58 15.49; C145 10.68 3.99 15.40; C146 11.82 4.89 15.78; N147 9.55 4.52 14.98; H148 12.20 -0.14 14.73; H149 12.91 0.21 16.30; H150 11.14 0.05 16.15; H151 9.91 2.02 15.67; H152 12.45 5.01 14.89; H153 11.44 5.87 16.07; H154 12.44 4.47 16.57; H155 9.55 5.53 15.09; H156 9.97 1.37 13.50"}, {"state": "Hacnac", "formula": "C₅H₉NO", "bonded_neighbours_Å": {"H1": "N8 1.02"}, "bader_charges_e": {"H1": 0.51, "O2": -1.21, "N8": -1.28}}]}, "run_times": ["r²SCAN+rVV10 relaxation in our DFT code, with the learned potential PET-MAD choosing the steps, 6 runs (140 to 156 atoms): 36 to 174 s each on 16 vCPUs (AMD EPYC, AMD EPYC 9755, Intel Xeon).", "r²SCAN+rVV10 single point in our DFT code, with a search for lower electronic states, 6 runs (140 to 156 atoms): 47 to 250 s each on 16 vCPUs (AMD EPYC, Intel Xeon).", "search for low forms with the learned potential PET-MAD and D3(BJ), 4 runs (142 to 156 atoms): 1,595 to 5,005 s each on 16 vCPUs (AMD EPYC, Intel Xeon).", "search for low forms with the learned potential PET-MAD and D3(BJ) (140 atoms): 2,277 s on 32 vCPUs (Intel Xeon).", "rev-vdW-DF2 single point in our DFT code, with a search for lower electronic states, 2 runs (140 to 156 atoms): 32 to 58 s each on 16 vCPUs (AMD EPYC).", "RPBE single point in our DFT code, with a search for lower electronic states, 2 runs (140 to 156 atoms): 20 to 37 s each on 16 vCPUs (AMD EPYC).", "HSE06-D3(BJ) single point in our DFT code, with a search for lower electronic states (140 atoms): 16 s on one H200.", "ωB97M-V single point in our DFT code, with a search for lower electronic states (140 atoms): 20 s on one H200.", "HSE06-D3(BJ) single point in our DFT code, with a search for lower electronic states (156 atoms): 16 s on one H100.", "ωB97M-V single point in our DFT code, with a search for lower electronic states (156 atoms): 43 s on one H100.", "search for a molecule's low forms with the learned potential OrbMol-v2 (16 atoms): 68 s on 8 vCPUs (Intel Xeon).", "r²SCAN+rVV10 relaxation of a molecule in our DFT code, with the learned potential OrbMol-v2 choosing the steps (16 atoms): 30 s on 16 vCPUs (AMD EPYC).", "r²SCAN+rVV10 single point of a molecule in our DFT code, with a search for lower electronic states (16 atoms): 53 s on 8 vCPUs (AMD EPYC).", "rev-vdW-DF2 single point of a molecule in our DFT code, with a search for lower electronic states (16 atoms): 33 s on 8 vCPUs (AMD EPYC).", "RPBE single point of a molecule in our DFT code, with a search for lower electronic states (16 atoms): 18 s on 8 vCPUs (AMD EPYC).", "HSE06-D3(BJ) single point of a molecule in our DFT code, with a search for lower electronic states (16 atoms): 19 s on one H200.", "ωB97M-V single point of a molecule in our DFT code, with a search for lower electronic states (16 atoms): 20 s on one H200."]}